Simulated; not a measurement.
{"formula": "PrRe2", "space_group": "P6_3/mmc", "property": "optical response and colour of a metal", "method": {"name": "r²SCAN", "program": "our DFT code", "known_error": "In our tests on 21 metals, its reflectance near 633 nm missed the measured one by 4 percentage points in the median, but by 19 to 28 in copper, TiN and AuAl₂, and in an earlier test by 38 in VN."}, "notes": ["The spectrum is that of independent particles, without local fields or spin–orbit coupling. The free electrons' damping isn't calculated, but taken as 0.1 eV. The transitions between bands are smeared by 0.1 eV, and their lifetimes, which would smooth peaks and dips, are left out.", "A reflectance is a flat surface's at normal incidence, and the colour is that of its mirror reflection in daylight. They and ε are means over polarisations. The film is free-standing and has that mean ε, and the sunlight is AM1.5G. The sphere is far smaller than the wavelength, and a value for a range is a mean over photon energy.", "The 4f electrons of Pr are held in the core, so every transition from or to them is missing.", "The lowest plasmon is taken as the first energy at which ε₁ rises through zero with an ε₂ under 2, or under 5 if that zero is sharp. The strongest peak of energy loss can lie far higher. Over 8 eV ε₁ often grazes zero, so the plasmon can be many eV wide, and another zero could have counted. Its energy hasn't been tested against measurement.", "The remaining notes are on the crystal's structure and ground state.", "Pr is calculated as trivalent, with its 4f electrons held in the core, so their moment and levels are left out. Its PAW file is pslibrary's, regenerated with an added f projector that was set by agreement with VASP.", "The ground state's values with spin–orbit coupling are our DFT code's without it, plus the changes that VASP finds in r²SCAN, since our DFT code can't add it with our PAW files that hold 4f electrons in the core."], "structure": {"cell": {"a": 5.523, "c": 8.93}, "sites": [["Pr", "4f", "1/3", "2/3", 0.0622], ["Re", "2a", 0, 0, 0], ["Re", "6h", 0.8306, 0.6612, 0.25]], "relaxed_in": "r²SCAN", "starting_structure": "a calculated one from the Materials Project"}, "values": {"unscreened_plasma_energy_of_free_electrons_eV": 3.62, "polarisation_of_plasmon_and_onset": "none, as they are those of the mean ε", "lowest_plasmon_eV": 15.38, "interband_onset_eV": null, "reflectance_percent": {"450 nm": 58, "550 nm": 63, "633 nm": 63, "650 nm": 63}, "permittivity_at_633_nm": {"ε1": -4.6, "ε2": 29}, "interband_ε2": {"0.5 eV": 110, "0.75 eV": 93, "1 eV": 69, "1.25 eV": 48, "1.5 eV": 40, "2 eV": 29, "3 eV": 19, "5 eV": 11}, "plasmonic_quality_−ε1/ε2_at_633_nm": 0.16, "colour_CIELAB": {"L*": 83, "a*": -1, "b*": 3, "C*": 4}, "sunlight_absorbed_by_an_opaque_piece_percent": 34, "daylight_through_a_10_nm_film_percent": 15, "width_of_hyperbolic_range_eV": 0.0, "absorption_of_a_small_sphere_in_water_um2_per_um3": {"400 to 700 nm": 12, "700 to 1350 nm": 3.2}, "mean_interband_ε2_from_800_to_2500_nm": 71}, "ground_state": {"method": "r²SCAN", "program": "our DFT code", "energy_above_hull_meV_per_atom": 86, "magnetic_order_without_4f_moments": "none"}, "notes_on_the_results": {"notes": ["The free electrons' plasma energy is 3.62 eV (3.6 across c and 3.7 along c). The mean ε₁ first rises through zero at 0.38 eV, but with an ε₂ of 123 that is too damped to count as a plasmon. The lowest zero that is sharp, or has little loss, is the plasmon at 15.38 eV.", "The mean ε₂ of the transitions between bands is already over 1 at 0.3 eV, the lowest energy that is looked at, so no onset is given. A clear window, in which it stays under 1 just above the plasmon, is looked for only where the plasmon lies under 5 eV.", "The absorption of a small sphere of it in water has no strong, clear peak between 0.5 and 5 eV, but rises to 49 μm² per μm³ by 5 eV. The sphere's plasmon needs ε₁ near −3.5 and a small ε₂."]}, "run_times": {"this_property": ["Our DFT code, r²SCAN single point with independent-particle optics (12 atoms, 320 k-points, 129 empty bands): 50 min on 4 vCPUs (AMD EPYC)."]}}